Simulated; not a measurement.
{"formula": "Ba3SiO5", "space_group": "I4/mcm", "property": "relaxed structure and formation energy", "method": {"name": "r²SCAN", "program": "dft", "known_error": "On oxides and halides in our tests, it missed measured formation enthalpies by 0.07 eV per atom and volumes by 1% on average. Its competing phases and elements may have used one too. Put on one zero, their energies agreed within 0.13 meV per atom in nine of ten, but about one magnetic run in fifty ended in another state."}, "notes": ["A learned potential took the relaxation's first steps, and DFT finished it. No distortion of lower symmetry was looked for, except any that an order of spins or orbitals brings, so the crystal may be unstable against one.", "The hull is built from a list of measured and predicted phases of these elements, in the same method. Most of those were relaxed by a learned potential and then loosely by DFT, which in a few left the potential's cell as it was.", "A label such as Ba1 counts that element's sites, in the structure's order.", "The formation energy is relative to bcc Ba, diamond Si and O₂ molecules.", "The gap in r²SCAN is typically 20 to 30% too narrow, by our tests."], "structure": {"cell": {"a": 7.299, "c": 11.273}, "sites": [["Ba", "4a", 0, 0, 0.25], ["Ba", "8h", 0.1824, 0.6824, 0], ["Si", "4b", 0, 0.5, 0.25], ["O", "4c", 0, 0, 0], ["O", "16l", 0.1272, 0.6272, 0.3373]], "relaxed_in": "r²SCAN", "before_relaxation": {"source": "a measured one from the Crystallography Open Database", "space_group": "I4/mcm", "cell": {"a": 7.302, "c": 11.218}, "sites": [["Ba", "4a", 0, 0, 0.25], ["Ba", "8h", 0.1832, 0.6832, 0], ["Si", "4b", 0, 0.5, 0.25], ["O", "4c", 0, 0, 0], ["O", "16l", 0.1278, 0.6278, 0.3367]]}}, "values": {"formation_energy_eV_per_atom": -3.157, "energy_above_hull_meV_per_atom": 0, "cohesive_energy_eV_per_atom": 5.93, "band_gap_eV": 4.01, "gap_is_direct": false, "least_direct_gap_eV": 4.03, "density_g_per_cm3": 5.75, "volume_Å3_per_atom": 16.68, "magnetic_order": "none", "dimensions_of_bonding": 3, "is_polar": false, "nearest_neighbours_Å": {"Si–O": 1.64, "Ba–O": 2.67}, "neighbours": {"Ba1": "10 O (2 at 2.82 and 8 at 3.04 Å)", "Ba2": "8 O (2 at 2.67, 2 at 2.69 and 4 at 2.94 Å)", "Si": "4 O at 1.64 Å [SiO₄ tetrahedron]", "O1": "6 Ba (4 at 2.67 and 2 at 2.82 Å)", "O2": "1 Si at 1.64 Å and 5 Ba (1 at 2.69, 2 at 2.94 and 2 at 3.04 Å)"}, "shortest_distances_of_other_pairs_Å": {"Ba–Si": 3.39, "Ba–Ba": 3.77}, "lowest_mixture_of_other_formulas": [{"formula": "Ba2SiO4", "space_group": "Pnma", "share_of_atoms": 0.778, "formation_energy_eV_per_atom": -3.263, "structure_is_from": "the Materials Project"}, {"formula": "BaO", "space_group": "Fm-3m", "share_of_atoms": 0.222, "formation_energy_eV_per_atom": -2.759, "structure_is_from": "the Materials Project"}], "energy_above_that_mixture_meV_per_atom": -5}, "measured": ["Measured at an unlisted temperature: a = 7.302 Å and c = 11.218 Å (Tillmanns and Grosse, Acta Crystallographica B 34, 649, 1978; COD 2106454). The relaxed volume is 0.4% larger. In the measured cell, the relaxed fractional coordinates put every atom within 0.01 Å of its measured place.", "Measured: volume 16.62 Å³/atom (diffraction)."], "notes_on_the_results": {"notes": ["Through its 10 O, Ba1 shares faces with 8 Ba, edges with 4 Ba and 4 Si, and corners with 10 Ba. Through its 8 O, Ba2 shares faces with 9 Ba, edges with 2 Si, and corners with 6 Ba and 2 Si. Through its 4 O, Si shares edges with 8 Ba, and corners with 4 Ba.", "Learned potentials relaxed some other structures of this formula and put them higher, and DFT didn't calculate them. The nearest are in space groups P6_3mc and Cm, and are estimated to lie about 65 and 70 meV per atom higher.", "The relaxed crystal is itself among the listed phases, one from the Materials Project, and the Materials Project or the COD lists a sample in its space group.", "No moments survive from a start with parallel spins.", "The band gap is indirect, from Γ to the zone-boundary point k = (0, 0, 1). The least direct gap lies at the zone-boundary point k = (0, 0, 1). Here k is in the reciprocal axes of the conventional cell."]}, "run_times": {"relaxation_and_ground_state": ["r²SCAN single point, 2 runs (18 atoms): 11 s (5×5×5 k-mesh) and 13 s (32 k-points, spin-polarised) on 4 vCPUs (AMD EPYC).", "r²SCAN relaxation (18 atoms, 32 k-points, 5 steps): 11 s on 4 vCPUs (AMD EPYC).", "r²SCAN single point with band energies (18 atoms, 32 k-points, bands at 42 k-points): 5 s on 16 vCPUs (AMD EPYC).", "r²SCAN single point with band energies, 3 runs (18 atoms, 32 k-points): from 8 s (bands at 5 k-points) to 9 s (bands at 4 k-points) on 4 vCPUs (AMD EPYC), summing to 26 s.", "Together these used 5.4 vCPU-minutes."]}}